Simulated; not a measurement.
{"subject": "A substitution in water: the B–O bond of F[B-:1](F)(F)[OH:2], attacked in water by HF with H₃O⁺, with 3 further water molecules", "context": "The etchant is met in acidified HF. Clusters and etchants are crossed systematically, so this needn't be a workable etch, and one step's rate isn't a film's etch rate.", "cluster_smiles": "F[B-:1](F)(F)[OH:2]", "etchant_smiles": "[FH:3].[OH3+]", "numbered_atoms": "1 is the centre, 2 leaves it, and 3 or an atom like it attacks. Protons on N, O, S and halogens are free to move, so the names are of the starting forms.", "total_charge": 0, "method": {"search": "A learned potential (OrbMol-v2), with a correction for the solvent that we fitted to DFT, searched at random for the complexes, intermediates and saddles, with protons passing directly or by way of the other molecules. It kept only paths on which the named etchant breaks the named bond, though a water may bind the centre too, and which leave the cluster's other bonds whole. So an attack by another of the molecules, on another bond or on a capping group may be faster. Most of that search ran on a quicker network that we taught to copy the potential, which then refined the lowest. All structures are closed shells, so no path by way of radicals, or of the solid's own electrons and holes, was searched.", "structures_and_vibrations": "B3LYP-D4 in PySCF, in a C-PCM continuum of water with SMD's radii (but at least 2 Å for metals), then converged the lowest candidates, followed each saddle downhill to both its ends by relaxations in short steps, and gave the vibrations, by differences of its forces. Its basis is def2-SVP on H to F, and def2-TZVP on heavier atoms without the main groups' f functions, with diffuse functions on N, chalcogens and halogens. Every structure, vibration and energy here is from DFT or beyond. ", "energies": "Final energies are single points by PySCF, in the def2-TZVPD basis with density fitting, in SMD's continuum of water at 25 °C, with SMD18's radii for Br and I and at least 2 Å for each metal. Elements past Kr have def2's scalar-relativistic core potentials, and there is no other relativity, no spin–orbit coupling and no counterpoise correction. The second continuum is C-PCM, with 1.2 times the van der Waals radii (1.32 Å for H, and at least 2.4 Å for metals) and no surface tensions. The values in a vacuum are on the same structures. There most ions with two or more negative charges don't bind their last electrons, which only the basis holds in. CCSD(T) is a composite estimate of its basis limit in a vacuum, with ωB97M-V's solvation energy added: Hartree–Fock in quadruple zeta, MP2's correlation extrapolated from triple and quadruple zeta (both by PySCF), and Psi4's DLPNO-CCSD(T) less its local MP2 in triple zeta, with its normal cut-offs, but for a tight one on pairs and looser ones on triples. The bases are jun-cc-pV(n+d)Z for H, B to F and Al to Cl, cc-pwCVnZ for the d block, and aug-cc-pwCVnZ less its highest diffuse shell for the heavier p block, with core potentials from Cu on. The d block's outer cores and the heavier p block's d shells are correlated, and other cores are frozen. On 14 small reactions of ours, the local approximation was 0.014 eV (0.6% of their mean size) from canonical CCSD(T) on average, and at most 0.04 eV (3%), and bound every complex a little too weakly.", "charges_and_bond_orders": "Charges, Wiberg's bond orders (both in intrinsic atomic orbitals) and frontier levels are ωB97M-V's in SMD. Atoms are numbered by their lines in that point's own structure, and angles are in degrees.", "free_energies": "A free energy adds to each method's energy the zero-point and thermal terms of a rigid rotor and harmonic oscillator, with Grimme's free-rotor entropy for soft modes, at 1 mol/L. Each state is the lowest arrangement that was found for it, with no symmetry number or entropy of conformers, so values are for one bond. Changes of conformer and of hydrogen bonds, the moves of protons away from an intermediate's centre or within the reactants' and products' complexes, and a metal's uptake of water are all taken to be fast.", "barriers_and_rates": "The barrier is the largest rise in free energy along the path, from the separate reactants, their complex, or any intermediate that is reached before that rise's top. B3LYP-D4, with estimated thermal terms, judges which minima off the path are so reached. But where such a minimum seemed deep enough to raise the barrier, and its way in lay within about 30 kJ/mol of that top, ωB97M-V at 25 °C settles it for all methods. Every method's barrier is along the path that is lowest by ωB97M-V, which needn't be its own lowest. Rates are Eyring's, with no tunnelling or recrossing. The continuum is that of pure water at 25 °C at every temperature, which is a rough stand-in for a hot or concentrated bath, and its own entropy is counted in the energy. Bringing molecules together costs a gas's entropy here, so a barrier from the separate reactants probably grows too fast with temperature, by roughly 15 kJ/mol in 100 K, and these rates give no reliable activation energy."}, "known_errors": "These calculations missed their check against measurements, in every method. On 31 measured rates of molecules in water, ωB97M-V's barriers are 13 kJ/mol (17%) off on average, which is over a hundredfold in rate. It orders 49 of 53 clearly different pairs of molecules' rates rightly, but its differences are about as far off as the measured ones are large. Against 19 etch rates of Si, Ge and their compounds, each taken as one site's barrier, it's 27 kJ/mol (30%) off, and orders only 16 of 21 clear pairs rightly, so it doesn't predict selectivities. Its 22 activation energies are 30 kJ/mol (51%) too low on average. No molecule tested an oxidation, fluoride's attack on Si, or any bond of Si or Ge but Si–O, and nothing tested HfO₂, ZrO₂, a low-k film or any III–V compound but AlN. For four reactions of fluoroborates, ωB97M-V's barriers are 16 kJ/mol (17%) off on average. In our own tests, three new searches in place of the one, with an earlier and less thorough way of following them up, moved 102 barriers by 4 kJ/mol (6%) on average, 13 of them by over 10, and by at most 26. Converging and vibrating the structures again in a triple-zeta basis on every atom moved 21 smaller cases' barriers by 1.2 kJ/mol (1.4%) on average, and by at most 4. The forces leave out the grid's response. Adding it, on a finer grid, moved 34 structures' free energies by 0.3 kJ/mol on average (0.4% of a typical barrier), and by at most 3.", "separate_reactants": {"about": "The zero of every level is the cluster alone at 1 mol/L, and the etchant together with its waters at 1 mol/L, each in the continuum. That leaves out the coming together of HF and H₃O⁺ from a dilute bath, whose free energy is +21 kJ/mol by ωB97M-V at 1 mol/L, from three waters round each.", "cluster": {"centre": "B2", "centre's_charge": 1.08, "centre's_neighbours": [{"atoms": "B2–O1", "group": "OH, which leaves", "length_ang": 1.436, "bond_order": 0.83, "charge": -0.84, "hydrogen_bonds_accepted": 0}, {"atoms": "B2–F3", "group": "F", "length_ang": 1.431, "bond_order": 0.69, "charge": -0.55, "hydrogen_bonds_accepted": 0, "angle_from_the_leaving_atom": 112}, {"atoms": "B2–F4", "group": "F", "length_ang": 1.43, "bond_order": 0.69, "charge": -0.55, "hydrogen_bonds_accepted": 0, "angle_from_the_leaving_atom": 112}, {"atoms": "B2–F5", "group": "F", "length_ang": 1.42, "bond_order": 0.69, "charge": -0.54, "hydrogen_bonds_accepted": 0, "angle_from_the_leaving_atom": 109}], "highest_filled_eV": -10.934, "lowest_empty_eV": 0.802}, "etchant_with_its_waters": {"molecules": "HF + H₃O⁺ + 3 H₂O", "highest_filled_eV": -12.274, "imaginary_modes_counted_as_real_per_cm": ["30i"]}}, "mechanism": "direct: no adduct of the new group was found to lie on the path", "lowest_path_found": [{"point": "the reactants' complex", "molecules": "BH₂OF₃ + HF + 4 H₂O", "free_energy_at_25_C_kJ_per_mol": {"ωB97M-V": -5.9, "PBE0-D3(BJ)": -6.7, "r²SCAN-D4": -7.2, "LC-ωPBE-D3(BJ)": -0.4, "CCSD(T)": -10.2, "ωB97M-V in C-PCM": -21.7}, "energy_without_thermal_terms_by_ωB97M-V_kJ_per_mol": -61.9, "centre": "B2", "centre's_charge": 1.11, "centre's_neighbours": [{"atoms": "B2–O5", "group": "OH₂, which leaves", "length_ang": 1.491, "bond_order": 0.66, "charge": -0.64, "hydrogen_bonds_accepted": 0}, {"atoms": "B2–F1", "group": "F", "length_ang": 1.394, "bond_order": 0.74, "charge": -0.51, "hydrogen_bonds_accepted": 0, "angle_from_the_leaving_atom": 108}, {"atoms": "B2–F3", "group": "F", "length_ang": 1.395, "bond_order": 0.74, "charge": -0.51, "hydrogen_bonds_accepted": 0, "angle_from_the_leaving_atom": 108}, {"atoms": "B2–F4", "group": "F", "length_ang": 1.421, "bond_order": 0.7, "charge": -0.5, "hydrogen_bonds_accepted": 1, "angle_from_the_leaving_atom": 110}]}, {"point": "saddle 1", "what": "Between the two ends of its descents, B2–F6 forms, B2–O5 breaks and H12 moves from F6 to O9.", "unstable_mode_per_cm": "150i", "that_mode_mostly_changes": ["B2–F6", "B2–O5"], "free_energy_at_25_C_kJ_per_mol": {"ωB97M-V": 75.2, "PBE0-D3(BJ)": 88.3, "r²SCAN-D4": 78.3, "LC-ωPBE-D3(BJ)": 94.0, "CCSD(T)": 67.5, "ωB97M-V in C-PCM": 55.0}, "energy_without_thermal_terms_by_ωB97M-V_kJ_per_mol": 33.4, "centre": "B2", "centre's_charge": 1.16, "centre's_neighbours": [{"atoms": "B2–O5", "group": "OH₂, which leaves", "length_ang": 2.487, "bond_order": 0.11, "charge": -0.72, "hydrogen_bonds_accepted": 1}, {"atoms": "B2–F1", "group": "F", "length_ang": 1.328, "bond_order": 0.86, "charge": -0.44, "hydrogen_bonds_accepted": 0, "angle_from_the_leaving_atom": 88}, {"atoms": "B2–F3", "group": "F", "length_ang": 1.327, "bond_order": 0.85, "charge": -0.44, "hydrogen_bonds_accepted": 0, "angle_from_the_leaving_atom": 87}, {"atoms": "B2–F4", "group": "F", "length_ang": 1.329, "bond_order": 0.86, "charge": -0.44, "hydrogen_bonds_accepted": 0, "angle_from_the_leaving_atom": 94}, {"atoms": "B2–F6", "group": "FH", "length_ang": 2.36, "bond_order": 0.12, "charge": -0.56, "hydrogen_bonds_accepted": 0, "angle_from_the_leaving_atom": 173}], "other_changing_bonds": [{"atoms": "F6–H12", "length_ang": 1.054, "bond_order": 0.5}, {"atoms": "O9–H12", "length_ang": 1.33, "bond_order": 0.32}]}, {"point": "the products' complex", "molecules": "BF₄⁻ + H₃O⁺ + 4 H₂O", "free_energy_at_25_C_kJ_per_mol": {"ωB97M-V": -25.7, "PBE0-D3(BJ)": -22.8, "r²SCAN-D4": -26.4, "LC-ωPBE-D3(BJ)": -14.2, "CCSD(T)": -30.3, "ωB97M-V in C-PCM": -36.1}, "energy_without_thermal_terms_by_ωB97M-V_kJ_per_mol": -86.2, "centre": "B2", "centre's_charge": 1.13, "centre's_neighbours": [{"atoms": "B2–O5", "group": "OH₂, which leaves", "length_ang": 3.786, "bond_order": 0, "charge": -0.74, "hydrogen_bonds_accepted": 1}, {"atoms": "B2–F1", "group": "F", "length_ang": 1.414, "bond_order": 0.7, "charge": -0.51, "hydrogen_bonds_accepted": 1}, {"atoms": "B2–F3", "group": "F", "length_ang": 1.416, "bond_order": 0.7, "charge": -0.5, "hydrogen_bonds_accepted": 1}, {"atoms": "B2–F4", "group": "F", "length_ang": 1.396, "bond_order": 0.74, "charge": -0.51, "hydrogen_bonds_accepted": 0}, {"atoms": "B2–F6", "group": "F", "length_ang": 1.416, "bond_order": 0.7, "charge": -0.5, "hydrogen_bonds_accepted": 1}]}], "barrier": {"at_25_C_kJ_per_mol": {"ωB97M-V": 81.1, "PBE0-D3(BJ)": 94.9, "r²SCAN-D4": 85.5, "LC-ωPBE-D3(BJ)": 94.4, "CCSD(T)": 77.7, "ωB97M-V in C-PCM": 76.6}, "range_over_the_methods_kJ_per_mol": 18.3, "that_range_as_percent_of_ωB97M-V's_barrier": 23, "by_ωB97M-V_it_runs": "from the reactants' complex to saddle 1", "its_parts_by_ωB97M-V_kJ_per_mol": {"energy_in_a_vacuum": 77.7, "the_continuum": 17.6, "zero_point_energy": -7.7, "thermal_enthalpy": 5.8, "minus_T_times_entropy": -12.3}, "the_same_rise_by_the_structures'_B3LYP-D4_kJ_per_mol": 94.5}, "rates": [{"celsius": 25, "barrier_by_ωB97M-V_kJ_per_mol": 81.1, "log10_of_the_rate_per_second_with_1_mol_per_L_of_etchant_with_its_parts_together": {"ωB97M-V": -1.4, "PBE0-D3(BJ)": -3.8, "r²SCAN-D4": -2.2, "LC-ωPBE-D3(BJ)": -3.7, "CCSD(T)": -0.8, "ωB97M-V in C-PCM": -0.6}}, {"celsius": 80, "barrier_by_ωB97M-V_kJ_per_mol": 81.8, "log10_of_the_rate_per_second_with_1_mol_per_L_of_etchant_with_its_parts_together": {"ωB97M-V": 0.8, "PBE0-D3(BJ)": -1.2, "r²SCAN-D4": 0.3, "LC-ωPBE-D3(BJ)": -2.0, "CCSD(T)": 1.7, "ωB97M-V in C-PCM": 1.8}}], "net_reaction": {"about": "That bond's reaction with the neutral reagent, between separate molecules in the continuum with no explicit water, each at 1 mol/L but for water, which is pure. Against eight measured equilibria, ωB97M-V's net reactions are 28 kJ/mol (109%) too favourable for the four in which HF replaces a borate's OH, and 6 (47%) off on average for the rest. Against the NBS tables (Wagman et al., J. Phys. Chem. Ref. Data 11, Suppl. 2, 1982), ωB97M-V in SMD hydrates a lone HF 14 kJ/mol (43%) too weakly, and a water 4 kJ/mol (16%) too strongly, which by itself makes the side with HF too high.", "smiles": "F + O[B-](F)(F)F >> F[B-](F)(F)F + O", "free_energy_at_25_C_kJ_per_mol": {"ωB97M-V": -49.3, "PBE0-D3(BJ)": -49.4, "r²SCAN-D4": -52.0, "LC-ωPBE-D3(BJ)": -48.9, "CCSD(T)": -50.0, "ωB97M-V in C-PCM": -50.6}, "energy_without_thermal_terms_by_ωB97M-V_kJ_per_mol": -57.1}, "other_saddles_or_held_points": {"about": "These are the structures' own B3LYP-D4 energies, with no thermal terms, above the reactants' complex. None is on the paths above.", "list": [{"between": ["the products' complex", "an intermediate with the bond broken and nothing in its place"], "is_a_saddle": false, "energy_kJ_per_mol": 107.4, "changing_bonds_ang": ["B–F 3.01"]}, {"between": ["the reactants' complex", "an intermediate with the bond broken and nothing in its place"], "is_a_saddle": false, "energy_kJ_per_mol": 108.0, "changing_bonds_ang": ["B–O 3.10"]}, {"between": ["the reactants' complex", "an intermediate with the bond broken and nothing in its place"], "is_a_saddle": false, "energy_kJ_per_mol": 112.5, "changing_bonds_ang": ["B–O 3.10"]}]}, "starts_in_the_search": 8015, "series": ["F[B-:1](F)(F)[OH:2] with each etchant"], "structures_ang": {"the separate cluster": ["O -0.280 -0.860 -0.732", "B -0.067 0.294 0.095", "F -0.224 0.002 1.487", "F 1.243 0.845 -0.067", "F -1.015 1.289 -0.262", "H 0.344 -1.569 -0.522"], "the reactants' complex": ["F -2.396 -1.888 1.151", "B -1.657 -0.777 1.553", "F -1.871 -0.473 2.898", "F -2.016 0.343 0.757", "O -0.210 -1.091 1.372", "F 1.386 2.580 0.256", "O 0.520 -0.071 -2.828", "O 0.567 -2.005 -0.870", "O 1.481 0.654 2.149", "O -0.441 1.749 -1.044", "H 0.076 -1.446 0.445", "H 0.595 2.223 -0.323", "H -0.042 -0.243 -3.601", "H 1.395 0.143 -3.192", "H 0.533 -1.349 -1.609", "H 0.457 -0.372 1.688", "H 0.029 -2.757 -1.163", "H 1.227 1.033 3.006", "H 1.486 1.410 1.518", "H -1.015 1.231 -0.444", "H -0.106 1.107 -1.721"], "saddle 1": ["F 0.680 1.741 -0.927", "B -0.553 1.701 -0.437", "F -1.055 0.574 0.054", "F -1.307 2.795 -0.466", "O -1.304 0.889 -2.664", "F 0.299 2.219 1.703", "O 2.010 -1.050 -0.092", "O 0.133 -1.439 -2.070", "O 1.225 0.085 2.223", "O -0.849 -1.378 3.214", "H -2.257 0.750 -2.779", "H 0.717 1.284 1.948", "H 2.417 -1.919 0.042", "H 1.334 -1.185 -0.802", "H -1.036 1.418 -3.432", "H 0.501 -1.810 -2.886", "H -0.362 -0.636 -2.351", "H 1.500 -0.348 1.368", "H 0.485 -0.473 2.578", "H -1.684 -0.955 2.955", "H -0.895 -2.264 2.820"], "the products' complex": ["F 0.982 1.815 1.417", "B -0.364 1.707 1.837", "F -1.205 1.672 0.698", "F -0.700 2.798 2.640", "O -0.400 2.033 -1.935", "F -0.532 0.504 2.565", "O 2.052 -0.429 0.046", "O -1.193 -1.927 -1.101", "O 0.095 -1.922 1.324", "O 0.590 -0.343 -2.049", "H -0.740 2.050 -1.017", "H -0.214 -1.179 1.878", "H 1.513 -1.085 0.547", "H 1.865 0.413 0.504", "H -1.174 2.180 -2.500", "H -1.213 -2.813 -1.495", "H -0.155 -0.992 -1.763", "H -0.810 -2.044 -0.196", "H 0.177 -2.683 1.919", "H 0.180 0.595 -2.069", "H 1.247 -0.350 -1.249"]}, "run_times": ["search by a learned potential (OrbMol-v2) plus a model of solvation, 3 runs (15 to 21 atoms): 225 to 1,735 s each on 16 vCPUs (AMD EPYC, Intel Xeon).", "convergence of saddles, with the descents to their ends, by B3LYP-D4 in C-PCM water, in PySCF, 5 runs (21 atoms): 367 to 677 s each on 8 vCPUs (AMD EPYC, Intel Xeon).", "relaxation of the lowest candidates by B3LYP-D4 in C-PCM water, in PySCF, 4 runs (21 atoms): 183 to 393 s each on 8 vCPUs (AMD EPYC, Intel Xeon).", "vibrations by B3LYP-D4 in C-PCM water, in PySCF, 4 runs (21 atoms): 318 to 637 s each on 16 vCPUs (AMD EPYC, Intel Xeon).", "def2-TZVPD single points in PySCF, in four functionals in SMD water, and in ωB97M-V also in C-PCM and a vacuum, 13 runs (2 to 21 atoms): 11 to 568 s each on 4 vCPUs (AMD EPYC, Intel Xeon).", "search by a learned potential (OrbMol-v2) plus a model of solvation, 4 runs (2 to 6 atoms): 10 to 22 s each on 4 vCPUs (AMD EPYC).", "relaxation of the lowest candidates by B3LYP-D4 in C-PCM water, in PySCF, 9 runs (2 to 15 atoms): 12 to 165 s each on 4 vCPUs (AMD EPYC, Intel Xeon).", "vibrations by B3LYP-D4 in C-PCM water, in PySCF, 5 runs (2 to 15 atoms): 7 to 311 s each on 4 vCPUs (AMD EPYC)."]}